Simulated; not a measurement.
{"subject": "A step of wet etching: the Si–Si bond of SiHF₂–SiH₃, attacked in water by HF with H₃O⁺, with 3 further water molecules", "context": "The cluster is a free molecule that stands for one site of silicon, with no lattice to hold it. The etchant is met in acidified HF. Clusters and etchants are crossed systematically, so this needn't be a workable etch, and one step's rate isn't a film's etch rate.", "cluster_smiles": "F[SiH:1](F)[SiH3:2]", "etchant_smiles": "[FH:3].[OH3+]", "numbered_atoms": "1 is the centre, 2 leaves it, and 3 or an atom like it attacks. Protons on N, O, S and halogens are free to move, so the names are of the starting forms.", "total_charge": 1, "method": {"search": "A learned potential (OrbMol-v2), with a correction for the solvent that we fitted to DFT, searched at random for the complexes, intermediates and saddles, with protons passing directly or by way of the other molecules. It kept only paths on which the named etchant breaks the named bond, though a water may bind the centre too, and which leave the cluster's other bonds whole. So an attack by another of the molecules, on another bond or on a capping group may be faster. Most of that search ran on a quicker network that we taught to copy the potential, which then refined the lowest. All structures are closed shells, so no path by way of radicals, or of the solid's own electrons and holes, was searched.", "structures_and_vibrations": "B3LYP-D4 in PySCF, in a C-PCM continuum of water with SMD's radii (but at least 2 Å for metals), then converged the lowest candidates, followed each saddle downhill to both its ends by relaxations in short steps, and gave the vibrations, by differences of its forces. Its basis is def2-SVP on H to F, and def2-TZVP on heavier atoms without the main groups' f functions, with diffuse functions on N, chalcogens and halogens. Every structure, vibration and energy here is from DFT or beyond. ", "energies": "Final energies are single points by PySCF, in the def2-TZVPD basis with density fitting, in SMD's continuum of water at 25 °C, with SMD18's radii for Br and I and at least 2 Å for each metal. Elements past Kr have def2's scalar-relativistic core potentials, and there is no other relativity, no spin–orbit coupling and no counterpoise correction. The second continuum is C-PCM, with 1.2 times the van der Waals radii (1.32 Å for H, and at least 2.4 Å for metals) and no surface tensions. The values in a vacuum are on the same structures. There most ions with two or more negative charges don't bind their last electrons, which only the basis holds in. CCSD(T) is a composite estimate of its basis limit in a vacuum, with ωB97M-V's solvation energy added: Hartree–Fock in quadruple zeta, MP2's correlation extrapolated from triple and quadruple zeta (both by PySCF), and Psi4's DLPNO-CCSD(T) less its local MP2 in triple zeta, with its normal cut-offs, but for a tight one on pairs and looser ones on triples. The bases are jun-cc-pV(n+d)Z for H, B to F and Al to Cl, cc-pwCVnZ for the d block, and aug-cc-pwCVnZ less its highest diffuse shell for the heavier p block, with core potentials from Cu on. The d block's outer cores and the heavier p block's d shells are correlated, and other cores are frozen. On 14 small reactions of ours, the local approximation was 0.014 eV (0.6% of their mean size) from canonical CCSD(T) on average, and at most 0.04 eV (3%), and bound every complex a little too weakly.", "charges_and_bond_orders": "Charges, Wiberg's bond orders (both in intrinsic atomic orbitals) and frontier levels are ωB97M-V's in SMD. Atoms are numbered by their lines in that point's own structure, and angles are in degrees.", "free_energies": "A free energy adds to each method's energy the zero-point and thermal terms of a rigid rotor and harmonic oscillator, with Grimme's free-rotor entropy for soft modes, at 1 mol/L. Each state is the lowest arrangement that was found for it, with no symmetry number or entropy of conformers, so values are for one bond. Changes of conformer and of hydrogen bonds, the moves of protons away from an intermediate's centre or within the reactants' and products' complexes, and a metal's uptake of water are all taken to be fast.", "barriers_and_rates": "The barrier is the largest rise in free energy along the path, from the separate reactants, their complex, or any intermediate that is reached before that rise's top. B3LYP-D4, with estimated thermal terms, judges which minima off the path are so reached. But where such a minimum seemed deep enough to raise the barrier, and its way in lay within about 30 kJ/mol of that top, ωB97M-V at 25 °C settles it for all methods. Every method's barrier is along the path that is lowest by ωB97M-V, which needn't be its own lowest. Rates are Eyring's, with no tunnelling or recrossing. The continuum is that of pure water at 25 °C at every temperature, which is a rough stand-in for a hot or concentrated bath, and its own entropy is counted in the energy. Bringing molecules together costs a gas's entropy here, so a barrier from the separate reactants probably grows too fast with temperature, by roughly 15 kJ/mol in 100 K, and these rates give no reliable activation energy."}, "known_errors": "These calculations missed their check against measurements, in every method. On 31 measured rates of molecules in water, ωB97M-V's barriers are 13 kJ/mol (17%) off on average, which is over a hundredfold in rate. It orders 49 of 53 clearly different pairs of molecules' rates rightly, but its differences are about as far off as the measured ones are large. Against 19 etch rates of Si, Ge and their compounds, each taken as one site's barrier, it's 27 kJ/mol (30%) off, and orders only 16 of 21 clear pairs rightly, so it doesn't predict selectivities. Its 22 activation energies are 30 kJ/mol (51%) too low on average. No molecule tested an oxidation, fluoride's attack on Si, or any bond of Si or Ge but Si–O, and nothing tested HfO₂, ZrO₂, a low-k film or any III–V compound but AlN. For Si–Si and Si–H bonds, ωB97M-V's barriers are 4 kJ/mol (5%) off on average against five etch rates of silicon, in baths with no oxidant. In our own tests, three new searches in place of the one, with an earlier and less thorough way of following them up, moved 102 barriers by 4 kJ/mol (6%) on average, 13 of them by over 10, and by at most 26. Converging and vibrating the structures again in a triple-zeta basis on every atom moved 21 smaller cases' barriers by 1.2 kJ/mol (1.4%) on average, and by at most 4. The forces leave out the grid's response. Adding it, on a finer grid, moved 34 structures' free energies by 0.3 kJ/mol on average (0.4% of a typical barrier), and by at most 3.", "separate_reactants": {"about": "The zero of every level is the cluster alone at 1 mol/L, and the etchant together with its waters at 1 mol/L, each in the continuum. That leaves out the coming together of HF and H₃O⁺ from a dilute bath, whose free energy is +21 kJ/mol by ωB97M-V at 1 mol/L, from three waters round each.", "cluster": {"centre": "Si2", "centre's_charge": 1.35, "centre's_neighbours": [{"atoms": "Si2–Si4", "group": "SiH₃, which leaves", "length_ang": 2.346, "bond_order": 0.95, "charge": 0.35}, {"atoms": "Si2–F1", "group": "F", "length_ang": 1.621, "bond_order": 0.63, "charge": -0.59, "hydrogen_bonds_accepted": 0, "angle_from_the_leaving_atom": 110}, {"atoms": "Si2–F3", "group": "F", "length_ang": 1.621, "bond_order": 0.63, "charge": -0.59, "hydrogen_bonds_accepted": 0, "angle_from_the_leaving_atom": 109}, {"atoms": "Si2–H5", "group": "H", "length_ang": 1.476, "bond_order": 0.89, "charge": -0.18, "angle_from_the_leaving_atom": 119}], "highest_filled_eV": -10.514, "lowest_empty_eV": 1.002}, "etchant_with_its_waters": {"molecules": "HF + H₃O⁺ + 3 H₂O", "highest_filled_eV": -12.274, "imaginary_modes_counted_as_real_per_cm": ["30i"]}}, "mechanism": "associative: the centre takes a new group, and the bond breaks afterwards", "lowest_path_found": [{"point": "the reactants' complex", "molecules": "Si₂H₄F₂ + F⁻ + 2 H₃O⁺ + 2 H₂O", "free_energy_at_25_C_kJ_per_mol": {"ωB97M-V": 32.0, "r²SCAN-D4": 32.5, "CCSD(T)": 37.4}, "energy_without_thermal_terms_by_ωB97M-V_kJ_per_mol": -28.4, "centre": "Si2", "centre's_charge": 1.32, "centre's_neighbours": [{"atoms": "Si2–Si4", "group": "SiH₃, which leaves", "length_ang": 2.341, "bond_order": 0.95, "charge": 0.36}, {"atoms": "Si2–F1", "group": "F", "length_ang": 1.633, "bond_order": 0.6, "charge": -0.58, "hydrogen_bonds_accepted": 1, "angle_from_the_leaving_atom": 112}, {"atoms": "Si2–F3", "group": "F", "length_ang": 1.638, "bond_order": 0.59, "charge": -0.6, "hydrogen_bonds_accepted": 0, "angle_from_the_leaving_atom": 106}, {"atoms": "Si2–H10", "group": "H", "length_ang": 1.47, "bond_order": 0.89, "charge": -0.18, "angle_from_the_leaving_atom": 123}]}, {"point": "saddle 1", "what": "Between the two ends of its descents, Si2–F5 forms.", "unstable_mode_per_cm": "94i", "that_mode_mostly_changes": ["Si2–F5"], "free_energy_at_25_C_kJ_per_mol": {"ωB97M-V": 36.6, "PBE0-D3(BJ)": 40.8, "r²SCAN-D4": 34.9, "LC-ωPBE-D3(BJ)": 40.8, "CCSD(T)": 45.5, "ωB97M-V in C-PCM": 51.8}, "energy_without_thermal_terms_by_ωB97M-V_kJ_per_mol": -25.1, "centre": "Si2", "centre's_charge": 1.32, "centre's_neighbours": [{"atoms": "Si2–Si4", "group": "SiH₃, which leaves", "length_ang": 2.339, "bond_order": 0.95, "charge": 0.35}, {"atoms": "Si2–F1", "group": "F", "length_ang": 1.653, "bond_order": 0.57, "charge": -0.62, "hydrogen_bonds_accepted": 0, "angle_from_the_leaving_atom": 104}, {"atoms": "Si2–F3", "group": "F", "length_ang": 1.637, "bond_order": 0.6, "charge": -0.58, "hydrogen_bonds_accepted": 1, "angle_from_the_leaving_atom": 114}, {"atoms": "Si2–F5", "group": "F", "length_ang": 2.293, "bond_order": 0.17, "charge": -0.59, "hydrogen_bonds_accepted": 2, "angle_from_the_leaving_atom": 78}, {"atoms": "Si2–H10", "group": "H", "length_ang": 1.469, "bond_order": 0.88, "charge": -0.18, "angle_from_the_leaving_atom": 124}]}, {"point": "intermediate 1", "what": "an adduct", "molecules": "Si₂H₄F₃⁻ + 2 H₃O⁺ + 2 H₂O", "free_energy_at_25_C_kJ_per_mol": {"ωB97M-V": 36.0, "PBE0-D3(BJ)": 42.2, "r²SCAN-D4": 36.5, "LC-ωPBE-D3(BJ)": 40.4, "CCSD(T)": 45.8, "ωB97M-V in C-PCM": 59.7}, "energy_without_thermal_terms_by_ωB97M-V_kJ_per_mol": -35.3, "centre": "Si2", "centre's_charge": 1.32, "centre's_neighbours": [{"atoms": "Si2–Si4", "group": "SiH₃, which leaves", "length_ang": 2.352, "bond_order": 0.93, "charge": 0.3}, {"atoms": "Si2–F1", "group": "F", "length_ang": 1.771, "bond_order": 0.43, "charge": -0.61, "hydrogen_bonds_accepted": 1, "angle_from_the_leaving_atom": 93}, {"atoms": "Si2–F3", "group": "F", "length_ang": 1.8, "bond_order": 0.41, "charge": -0.61, "hydrogen_bonds_accepted": 1, "angle_from_the_leaving_atom": 89}, {"atoms": "Si2–F5", "group": "F", "length_ang": 1.662, "bond_order": 0.57, "charge": -0.59, "hydrogen_bonds_accepted": 1, "angle_from_the_leaving_atom": 120}, {"atoms": "Si2–H10", "group": "H", "length_ang": 1.474, "bond_order": 0.88, "charge": -0.19, "angle_from_the_leaving_atom": 126}]}, {"point": "saddle 2", "what": "Between the two ends of its descents, Si2–Si4 breaks and H16 moves from O6 to Si4.", "unstable_mode_per_cm": "175i", "that_mode_mostly_changes": ["Si2–Si4", "Si4–H16"], "free_energy_at_25_C_kJ_per_mol": {"ωB97M-V": 110.2, "PBE0-D3(BJ)": 115.4, "r²SCAN-D4": 107.9, "LC-ωPBE-D3(BJ)": 130.4, "CCSD(T)": 119.5, "ωB97M-V in C-PCM": 138.1}, "energy_without_thermal_terms_by_ωB97M-V_kJ_per_mol": 47.6, "centre": "Si2", "centre's_charge": 1.72, "centre's_neighbours": [{"atoms": "Si2–Si4", "group": "SiH₃, which leaves", "length_ang": 2.973, "bond_order": 0.33, "charge": -0.13}, {"atoms": "Si2–F1", "group": "F", "length_ang": 1.631, "bond_order": 0.59, "charge": -0.6, "hydrogen_bonds_accepted": 0, "angle_from_the_leaving_atom": 167}, {"atoms": "Si2–F3", "group": "F", "length_ang": 1.614, "bond_order": 0.62, "charge": -0.57, "hydrogen_bonds_accepted": 1, "angle_from_the_leaving_atom": 88}, {"atoms": "Si2–F5", "group": "F", "length_ang": 1.607, "bond_order": 0.63, "charge": -0.58, "hydrogen_bonds_accepted": 0, "angle_from_the_leaving_atom": 90}, {"atoms": "Si2–H10", "group": "H", "length_ang": 1.462, "bond_order": 0.84, "charge": -0.17, "angle_from_the_leaving_atom": 67}], "other_changing_bonds": [{"atoms": "Si4–H16", "length_ang": 2.195, "bond_order": 0.2}, {"atoms": "O6–H16", "length_ang": 1.042, "bond_order": 0.64}]}, {"point": "the products' complex", "molecules": "SiH₃OF₃ + SiH₄ + H₃O⁺ + 2 H₂O", "free_energy_at_25_C_kJ_per_mol": {"ωB97M-V": -94.3, "PBE0-D3(BJ)": -65.8, "r²SCAN-D4": -80.4, "LC-ωPBE-D3(BJ)": -76.0, "CCSD(T)": -91.0, "ωB97M-V in C-PCM": -76.9}, "energy_without_thermal_terms_by_ωB97M-V_kJ_per_mol": -157.0, "centre": "Si2", "centre's_charge": 1.8, "centre's_neighbours": [{"atoms": "Si2–Si4", "group": "SiH₄, which leaves", "length_ang": 4.67, "bond_order": 0, "charge": 0.58}, {"atoms": "Si2–F1", "group": "F", "length_ang": 1.666, "bond_order": 0.55, "charge": -0.63, "hydrogen_bonds_accepted": 0}, {"atoms": "Si2–F3", "group": "F", "length_ang": 1.625, "bond_order": 0.61, "charge": -0.6, "hydrogen_bonds_accepted": 0}, {"atoms": "Si2–F5", "group": "F", "length_ang": 1.626, "bond_order": 0.61, "charge": -0.59, "hydrogen_bonds_accepted": 0}, {"atoms": "Si2–O6", "group": "OH₂", "length_ang": 1.922, "bond_order": 0.39, "charge": -0.7, "hydrogen_bonds_accepted": 0}, {"atoms": "Si2–H10", "group": "H", "length_ang": 1.464, "bond_order": 0.83, "charge": -0.23}], "imaginary_modes_counted_as_real_per_cm": ["18i"]}], "barrier": {"at_25_C_kJ_per_mol": {"ωB97M-V": 110.2, "PBE0-D3(BJ)": 115.4, "r²SCAN-D4": 107.9, "LC-ωPBE-D3(BJ)": 130.4, "CCSD(T)": 119.5, "ωB97M-V in C-PCM": 138.1}, "range_over_the_methods_kJ_per_mol": 30.2, "that_range_as_percent_of_ωB97M-V's_barrier": 27, "by_ωB97M-V_it_runs": "from the separate reactants to saddle 2", "its_parts_by_ωB97M-V_kJ_per_mol": {"energy_in_a_vacuum": 199.1, "the_continuum": -151.5, "zero_point_energy": 12.0, "thermal_enthalpy": 1.3, "minus_T_times_entropy": 49.4}, "the_same_rise_by_the_structures'_B3LYP-D4_kJ_per_mol": 134.4}, "rates": [{"celsius": 25, "barrier_by_ωB97M-V_kJ_per_mol": 110.2, "log10_of_the_rate_per_second_with_1_mol_per_L_of_etchant_with_its_parts_together": {"ωB97M-V": -6.5, "PBE0-D3(BJ)": -7.4, "r²SCAN-D4": -6.1, "LC-ωPBE-D3(BJ)": -10.1, "CCSD(T)": -8.1, "ωB97M-V in C-PCM": -11.4}}, {"celsius": 80, "barrier_by_ωB97M-V_kJ_per_mol": 119.8, "log10_of_the_rate_per_second_with_1_mol_per_L_of_etchant_with_its_parts_together": {"ωB97M-V": -4.9, "PBE0-D3(BJ)": -5.6, "r²SCAN-D4": -4.5, "LC-ωPBE-D3(BJ)": -7.8, "CCSD(T)": -6.2, "ωB97M-V in C-PCM": -9.0}}], "net_reaction": {"about": "That bond's reaction with the neutral reagent, between separate molecules in the continuum with no explicit water, each at 1 mol/L but for water, which is pure. Against eight measured equilibria, ωB97M-V's net reactions are 28 kJ/mol (109%) too favourable for the four in which HF replaces a borate's OH, and 6 (47%) off on average for the rest. Against the NBS tables (Wagman et al., J. Phys. Chem. Ref. Data 11, Suppl. 2, 1982), ωB97M-V in SMD hydrates a lone HF 14 kJ/mol (43%) too weakly, and a water 4 kJ/mol (16%) too strongly, which by itself makes the side with HF too high.", "smiles": "F + F[SiH](F)[SiH3] >> F[SiH](F)F + [SiH4]", "free_energy_at_25_C_kJ_per_mol": {"ωB97M-V": -156.7, "PBE0-D3(BJ)": -136.1, "r²SCAN-D4": -154.7, "LC-ωPBE-D3(BJ)": -141.0, "CCSD(T)": -155.5, "ωB97M-V in C-PCM": -158.4}, "energy_without_thermal_terms_by_ωB97M-V_kJ_per_mol": -151.4}, "starts_in_the_search": 7858, "series": ["Si–SiH₃, with H or F on the centre, in which what changes is the number of F groups on the centre", "SiHF₂–SiH₃ with each etchant"], "structures_ang": {"the separate cluster": ["F 0.744 1.172 1.769", "Si -0.167 1.025 0.436", "F 0.447 2.118 -0.592", "Si 0.087 -1.126 -0.465", "H -1.520 1.492 0.795", "H -0.664 -1.192 -1.743", "H 1.530 -1.375 -0.700", "H -0.457 -2.113 0.500"], "the reactants' complex": ["F -0.947 -0.538 -1.616", "Si -0.155 0.685 -2.354", "F -0.940 0.713 -3.792", "Si -0.563 2.754 -1.337", "F 1.110 0.638 -0.180", "O 2.241 -1.459 -0.008", "O 0.925 -2.298 2.104", "O -0.330 0.029 1.778", "O -2.615 -0.391 0.737", "H 1.193 0.227 -2.721", "H -1.499 3.552 -2.172", "H -1.169 2.543 -0.001", "H 0.715 3.497 -1.207", "H 0.236 0.368 0.997", "H 3.194 -1.351 0.162", "H 1.823 -1.874 0.815", "H 1.781 -0.479 -0.122", "H 1.426 -2.432 2.927", "H 0.400 -3.106 1.979", "H 0.059 -0.866 2.011", "H -1.283 -0.128 1.404", "H -3.216 0.369 0.805", "H -2.386 -0.453 -0.208"], "saddle 1": ["F -3.665 0.547 0.306", "Si -2.189 0.225 -0.365", "F -1.290 0.382 0.995", "Si -1.899 1.946 -1.922", "F -0.152 -0.288 -1.283", "O 1.348 0.575 1.933", "O 1.763 0.971 -0.600", "O 0.567 -2.599 -0.302", "O 1.633 -2.031 1.822", "H -2.356 -1.192 -0.716", "H -1.863 1.366 -3.288", "H -3.015 2.926 -1.850", "H -0.621 2.654 -1.655", "H 0.895 0.425 -0.952", "H 1.748 1.092 2.652", "H 1.551 -1.032 1.945", "H 0.386 0.735 1.971", "H 1.714 0.928 0.411", "H 1.666 1.905 -0.861", "H 0.287 -1.750 -0.742", "H 1.197 -3.026 -0.905", "H 1.153 -2.304 0.856", "H 1.143 -2.455 2.549"], "intermediate 1": ["F 0.754 2.527 -0.069", "Si 1.380 1.086 -0.886", "F 2.031 -0.423 -1.619", "Si -0.680 0.635 -1.929", "F 1.704 0.435 0.608", "O 0.302 -1.795 1.364", "O 1.185 -2.690 -0.834", "O -0.988 2.191 1.800", "O -1.877 -0.097 1.658", "H 2.496 1.855 -1.465", "H -1.113 -0.759 -1.641", "H -0.509 0.753 -3.404", "H -1.769 1.558 -1.513", "H 0.933 -1.050 1.438", "H -1.163 -0.766 1.521", "H 0.768 -2.424 0.085", "H 0.451 -2.356 2.144", "H 1.551 -1.829 -1.228", "H 0.469 -3.006 -1.418", "H -0.320 2.368 1.070", "H -1.719 2.826 1.691", "H -2.502 -0.212 0.923", "H -1.384 1.174 1.703"], "saddle 2": ["F 1.477 -0.827 4.065", "Si 0.742 -1.264 2.676", "F -0.036 0.120 2.387", "Si -0.904 -2.499 0.530", "F 2.053 -1.416 1.758", "O 0.962 -0.302 -0.882", "O 0.922 1.998 0.389", "O -0.909 2.650 -1.293", "O -0.706 0.530 -2.748", "H -0.001 -2.438 3.131", "H -1.481 -2.632 -0.864", "H -2.163 -2.353 1.352", "H -0.515 -3.926 0.828", "H -0.178 2.491 -0.591", "H 0.348 -0.085 -1.654", "H 0.451 -0.963 -0.259", "H 1.068 0.565 -0.373", "H 0.612 1.813 1.294", "H 1.712 2.559 0.476", "H -0.879 1.859 -1.944", "H -0.698 3.467 -1.785", "H -1.523 0.010 -2.844", "H -0.353 0.644 -3.648"], "the products' complex": ["F 2.719 -2.259 2.484", "Si 2.169 -1.036 1.494", "F 3.398 -1.205 0.445", "Si -2.294 -1.545 0.219", "F 0.840 -1.855 1.039", "O 1.610 0.405 0.352", "O -0.484 2.022 0.928", "O -0.995 1.836 -1.574", "O 0.742 0.057 -2.185", "H 2.119 -0.037 2.563", "H -3.723 -1.401 -0.161", "H -1.955 -0.501 1.214", "H -2.083 -2.889 0.809", "H -0.867 1.945 -0.558", "H 1.395 0.214 -0.600", "H -1.457 -1.388 -0.993", "H 0.878 0.990 0.683", "H -1.160 1.649 1.520", "H -0.302 2.919 1.255", "H -0.340 1.107 -1.891", "H -1.905 1.530 -1.743", "H 1.325 0.265 -2.935", "H 0.372 -0.825 -2.365"]}, "run_times": ["search by a learned potential (OrbMol-v2) plus a model of solvation, 2 runs (15 to 23 atoms): 392 to 1,362 s each on 16 vCPUs (AMD EPYC).", "convergence of saddles, with the descents to their ends, by B3LYP-D4 in C-PCM water, in PySCF, 2 runs (23 atoms): 452 to 794 s each on 8 vCPUs (AMD EPYC).", "relaxation of the lowest candidates by B3LYP-D4 in C-PCM water, in PySCF, 4 runs (23 atoms): 375 to 530 s each on 8 vCPUs (AMD EPYC, Intel Xeon).", "vibrations by B3LYP-D4 in C-PCM water, in PySCF, 5 runs (23 atoms): 317 to 495 s each on 16 vCPUs (AMD EPYC).", "search by a learned potential (OrbMol-v2) plus a model of solvation, 4 runs (2 to 8 atoms): 11 to 21 s each on 4 vCPUs (AMD EPYC).", "relaxation of the lowest candidates by B3LYP-D4 in C-PCM water, in PySCF, 5 runs (2 to 15 atoms): 12 to 165 s each on 4 vCPUs (AMD EPYC, Intel Xeon).", "vibrations by B3LYP-D4 in C-PCM water, in PySCF, 5 runs (2 to 15 atoms): 7 to 311 s each on 4 vCPUs (AMD EPYC).", "def2-TZVPD single points in PySCF, in four functionals in SMD water, and in ωB97M-V also in C-PCM and a vacuum, 10 runs (2 to 23 atoms): 11 to 603 s each on 4 vCPUs (AMD EPYC, Intel Xeon)."]}